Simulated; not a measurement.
{"formula": "LiPu2N3", "space_group": "Immm", "property": "relaxed structure and formation energy", "method": {"name": "r²SCAN", "program": "dft", "known_error": "On compounds of Pa to Cm in our tests, with or without rVV10, it missed over 50 measured formation enthalpies by 0.07 to 0.08 eV per atom and 147 volumes by 2.2% on average."}, "notes": ["A learned potential took the relaxation's first steps, and DFT finished it. No distortion of lower symmetry was looked for, except any that an order of spins or orbitals brings, so the crystal may be unstable against one.", "In our tests the cohesive energies of Th to Cm missed by up to 1 eV per atom.", "The density takes Pu's mass number as 244.", "A label such as N1 counts that element's sites, in the structure's order.", "The formation energy is relative to bcc Li, distorted δ-Pu (not its usual form, antiferromagnetic in r²SCAN, unlike the real metal) and N₂ molecules.", "A partly filled 5f shell has several states in r²SCAN, and a calculation can end in one that is up to 0.1 eV per atom above the lowest, with another gap and another ranking of the magnetic orders.", "The moments on plutonium are the spins alone, without the orbital moment, which opposes the spin and is usually as large or larger. The real moments on plutonium, and their order, may be quite different, or they may vanish.", "Plutonium has no stable isotope, so this crystal is radioactive.", "r²SCAN can choose the wrong magnetic order, or give one to a crystal that really has none."], "caution": "Some of these results are doubtful; see the notes after them.", "structure": {"cell": {"a": 3.548, "b": 4.441, "c": 10.828}, "sites": [["Li", "2a", 0, 0, 0], ["Pu", "4i", 0, 0, 0.3441], ["N", "2d", 0.5, 0, 0.5], ["N", "4j", 0.5, 0, 0.2044]], "relaxed_in": "r²SCAN", "before_relaxation": {"source": "a calculated one from the Alexandria database", "space_group": "Immm", "cell": {"a": 3.515, "b": 4.365, "c": 10.847}, "sites": [["Li", "2a", 0, 0, 0], ["Pu", "4i", 0, 0, 0.346], ["N", "2d", 0.5, 0, 0.5], ["N", "4j", 0.5, 0, 0.2081]]}}, "values": {"formation_energy_eV_per_atom": -1.299, "cohesive_energy_eV_per_atom": 5.04, "band_gap_eV": 0.3, "gap_is_direct": false, "least_direct_gap_eV": 0.32, "density_g_per_cm3": 10.46, "volume_Å3_per_atom": 14.22, "magnetic_order": "ferromagnetic", "kind_of_order_is_decided_in_this_method": true, "net_moment_μB_per_formula_unit": 8.0, "dimensions_of_bonding": 3, "is_polar": false, "nearest_neighbours_Å": {"Li–N": 2.22, "Pu–N": 2.28}, "neighbours": {"Li": "6 N (2 at 2.22 and 4 at 2.84 Å, the nearest two 180° apart) [LiN₆ octahedron, uneven bonds, angles 77 to 103°]", "Pu": "6 N (2 at 2.28, 2 at 2.33 and 2 at 2.45 Å), 4 Li at 3.31 Å and 7 Pu (1 at 3.38, 4 at 3.50 and 2 at 3.55 Å) [PuN₆ octahedron, angles 81 to 99°]", "N1": "2 Li at 2.22 Å (180° apart) and 4 Pu at 2.45 Å", "N2": "4 Pu (2 at 2.28 and 2 at 2.33 Å) and 2 Li at 2.84 Å"}, "shortest_distances_of_other_pairs_Å": {"Li–Li": 3.55}}, "notes_on_the_results": {"notes": ["Through its 6 N, Li shares edges with 2 Li and 10 Pu, and corners with 2 Li (Li–N–Li 180°) and 4 Pu. Through its 6 N, Pu shares edges with 5 Li and 7 Pu, and corners with 2 Li and 4 Pu (Pu–N–Pu 153 to 180°).", "No energy above the hull was calculated in this method.", "An order of the f orbitals shifts atoms by up to 0.01 Å, which is averaged out in the structure that is given.", "The band gap is indirect, from a point near k = (0.51, 0.02, 0.01) to the zone-boundary point k = (0, 0, 1). Both edges of the gap belong to the majority spin. The least direct gap within one spin lies at the zone-boundary point k = (0, 0, 1). r²SCAN puts the filled 5f levels of plutonium too high and the empty ones too low, so the real gap may be much wider than r²SCAN's. Spin–orbit coupling, which is left out, splits the 5f bands of plutonium, and may change the band gap markedly. Here k is in the reciprocal axes of the conventional cell.", "The f electrons can settle in several states here, and a plain start needn't reach the lowest. So after a first relaxation and search of the magnetic orders, the DFT code searched for it, on coarse settings and with no symmetry imposed. The r²SCAN structure and order were then found again, starting from that search's orbitals, which may have less symmetry than the structure that is given. A lower state may still exist, as in a larger cell. Each search of the orbitals was also tried with a negligible U, of 10⁻⁶ eV, which can change where it ends. The crystal isn't compared with competing phases, since their orbitals weren't searched in that way. The ground state wasn't run with spin–orbit coupling, since such a run can't be started from chosen orbitals here."]}, "run_times": {"relaxation_and_ground_state": ["The learned potential PET-OMat, first guess at the structure, which DFT may not use (6 atoms): 11 s on 4 vCPUs (Intel Xeon).", "r²SCAN single point, 27 runs (spin-polarised): from 31 s (6 atoms, 144 k-points, light settings) to 26 min (24 atoms, 72 k-points, light settings) on 4 vCPUs (Intel Xeon), summing to 85 min.", "r²SCAN single point, 10 runs (spin-polarised): from 15 s to 2.5 min (both of those: 12 atoms, 240 k-points, light settings) on 16 vCPUs, summing to 12 min.", "r²SCAN single point (6 atoms, 200 k-points, spin-polarised): 79 s on 8 vCPUs (Intel Xeon).", "r²SCAN relaxation, 3 runs (spin-polarised): from 68 s (12 atoms, 120 k-points, 8 steps) to 2.1 min (12 atoms, 252 k-points, 6 steps) on 16 vCPUs (Intel Xeon), summing to 4.5 min.", "r²SCAN relaxation, 4 runs (spin-polarised): from 4.5 min (6 atoms, 200 k-points, 9 steps) to 42 min (12 atoms, 240 k-points, 7 steps) on 4 vCPUs (Intel Xeon), summing to 74 min.", "r²SCAN search for the lowest filling of the orbitals, 2 runs (6 atoms, 32 k-points, spin-polarised, light settings): 6 to 20 s each on 8 vCPUs (Intel Xeon).", "r²SCAN search for the lowest filling of the orbitals, 4 runs (spin-polarised, light settings): from 28 s (6 atoms, 36 k-points) to 4.2 min (12 atoms, 18 k-points) on 4 vCPUs (Intel Xeon), summing to 8.6 min.", "r²SCAN single point with band energies, 3 runs (6 atoms, 480 k-points, spin-polarised): from 2.1 min (bands at 15 k-points) to 4.4 min (bands at 31 k-points) on 4 vCPUs (Intel Xeon), summing to 10 min.", "Together these used 17 vCPU-hours."]}}